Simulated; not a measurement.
{"formula": "KLiWBr6", "space_group": "P-31c", "property": "effective masses", "method": {"name": "r²SCAN+U+rVV10 without spin–orbit coupling or phonons, as the bare bands' conductivity masses, averaged over each edge's carriers at 300 K", "program": "The DFT code and BoltzTraP2 26.3.1"}, "notes": ["A carrier's mass is the harmonic mean over directions.", "The distance to the next band is the least at one k-point, among the states within 0.1 eV of the edge.", "A density-of-states mass is that of one band with both spins which would hold as many carriers.", "Spin–orbit coupling on its heavy atoms can change the masses markedly.", "The moments are held in their order, which a real crystal may have lost at 300 K. Another order, even of nearly the same energy, can halve or double a heavy mass.", "These masses can depend strongly on the U, and with the same U two codes differed by a quarter in one of our tests. Real carriers in such a crystal may hop as small polarons, which are left out.", "The remaining notes are on the crystal's structure and ground state.", "The magnetic orders were compared without spin–orbit coupling, which is strong on W, and can change which is lowest.", "r²SCAN+U+rVV10 can choose the wrong magnetic order, or give one to a crystal that really has none."], "caution": "Some of these results are doubtful; see the notes after them.", "structure": {"cell": {"a": 6.822, "c": 13.981}, "sites": [["K", "2b", 0, 0, 0], ["Li", "2c", "1/3", "2/3", 0.25], ["W", "2d", "2/3", "1/3", 0.25], ["Br", "12i", 0.0173, 0.3714, 0.6445]], "relaxed_in": "r²SCAN+U+rVV10 (U = 3 eV on W)", "starting_structure": "a calculated one from the Alexandria database"}, "values": {"electron_mass_mₑ": 2.1, "electron_masses_by_direction_mₑ": {"in the ab plane": 2.1, "along c": 2.0}, "electron_density_of_states_mass_mₑ": 1.1, "effective_density_of_conduction_states_at_300_K_per_cm3": 3.1e+19, "conduction_bottom_at": "Γ", "distance_to_the_next_conduction_band_of_its_spin_eV": 0.0, "distance_to_the_conduction_bottom_of_the_other_spin_eV": 1.12, "hole_mass_mₑ": 3.2, "hole_masses_by_direction_mₑ": {"in the ab plane": 2.7, "along c": 5.0}, "hole_density_of_states_mass_mₑ": 3.3, "effective_density_of_valence_states_at_300_K_per_cm3": 1.5e+20, "valence_top_at": "M", "distance_to_the_next_valence_band_of_its_spin_eV": 0.0, "distance_to_the_valence_top_of_the_other_spin_eV": 0.7}, "ground_state": {"method": "r²SCAN+U+rVV10", "program": "dft", "energy_above_hull_meV_per_atom": 39, "magnetic_order": "ferromagnetic", "kind_of_order_is_decided_in_this_method": false}, "notes_on_the_results": {"notes": ["The remaining notes are on the crystal's structure and ground state.", "The magnetic order is undecided, since the lowest states are too close to rank with confidence.", "The gap depends on the order: in r²SCAN+U+rVV10 and on the same k-points, another state, with opposed spins and no net moment, has a gap that is 0.26 eV wider.", "The gap in r²SCAN+U+rVV10 may be too narrow, but a U on Mo or W can also open a gap in a crystal that is really a metal."], "on_the_method": {"known_error": "We have no test on magnets or on bands as narrow as its holes', whose masses depend strongly on the functional and the U, and whose real carriers often hop as small polarons."}}, "run_times": {"this_property": ["r²SCAN+U+rVV10 single point with band energies, 5 runs (18 atoms, 108 k-points, spin-polarised): from 26 s (bands at 17 k-points) to 2.3 min (bands at 320 k-points) on 16 vCPUs (Intel Xeon), summing to 4.9 min.", "BoltzTraP2, band interpolation and Boltzmann transport (18 atoms, 6 bands, 166 irreducible k-points): 3 s on 4 vCPUs (AMD EPYC).", "Together these used 79 vCPU-minutes."]}}